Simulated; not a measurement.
{"formula": "MoRuRhPt", "space_group": "Pmmm", "property": "Bader charges", "method": {"name": "r²SCAN, with Bader's analysis of the density", "program": "our DFT code", "known_error": "In our tests on over 100 crystals, our DFT code's and VASP's mean charges of an element differed by 0.01 e in the median, and by about 0.3 e at most, in perchlorates, where our DFT code's match a calculation with all the electrons."}, "notes": ["A Bader charge is not an oxidation state: in a salt it's usually smaller, and in an alloy it also counts how the atoms share the space.", "Our own script averages the atoms' charges, and gives any maximum of the density on a bond between two like atoms of a non-metal or metalloid to those atoms.", "Electrons between the atoms, as in an electride, count as an atom's unless the density has a maximum there.", "The values leave out spin–orbit coupling."], "structure": {"cell": {"a": 3.777, "b": 3.84, "c": 3.96}, "sites": [["Mo", "1a", 0, 0, 0], ["Ru", "1f", 0.5, 0.5, 0], ["Rh", "1d", 0.5, 0, 0.5], ["Pt", "1g", 0, 0.5, 0.5]], "relaxed_in": "r²SCAN", "starting_structure": "a calculated one from the Alexandria database"}, "values": {"mean_charges_e": {"Mo": 1.05, "Ru": -0.05, "Rh": -0.26, "Pt": -0.74}, "mean_basin_volumes_Å3": {"Mo": 12.5, "Ru": 14.2, "Rh": 14.2, "Pt": 16.6}}, "ground_state": {"method": "r²SCAN", "program": "our DFT code", "energy_above_hull_meV_per_atom": 77, "magnetic_order": "none"}, "run_times": {"this_property": ["Our DFT code, r²SCAN single point with Bader charges (4 atoms, 4,050 k-points): 62 s on 4 vCPUs (Intel Xeon)."]}}